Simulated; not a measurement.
{"formula": "In2Sn7", "space_group": "P-31m", "property": "plasma frequency and Fermi velocity", "method": {"name": "r²SCAN", "program": "The DFT code and BoltzTraP2 26.3.1", "known_error": "In our tests on 28 metals, its plasma frequencies missed the measured ones by 13% in the median and were mostly too high, most of all in the magnets Fe and FeSn, at 1.7 and 2.6 times the measured."}, "notes": ["BoltzTraP2 interpolated the bands from 1720 irreducible k-points. The sums over the Fermi surface are at 300 K, without spin–orbit coupling. The plasma frequency is Drude's, unscreened. All electrons are taken to have one mean free path λ, which isn't calculated. Correlations that make electrons heavier are left out.", "The remaining notes are on the crystal's structure and ground state.", "r²SCAN puts grey tin, the reference for Sn, about 0.1 eV per atom too far below white tin, the metal (against the real difference in Mehl et al., arXiv:2010.07168). So a metal's formation energy can be about 0.1 eV too high for each Sn atom, as our fit to measured intermetallics also finds, with a wide scatter. That changes its energy above the hull only where elemental Sn is a competing phase."], "structure": {"cell": {"a": 5.816, "c": 8.353}, "sites": [["In", "2c", "1/3", "2/3", 0], ["Sn", "1a", 0, 0, 0], ["Sn", "6k", 0.3314, 0, 0.3346]], "relaxed_in": "r²SCAN", "starting_structure": "a calculated one from the Alexandria database"}, "values": {"plasma_frequency_eV": 9.02, "rms_fermi_velocity_1e5_m_per_s": 13.3, "resistivity_times_mean_free_path_1e-16_ohm_m2": 8.43, "lowest_plasma_frequency_eV": 8.3, "highest_plasma_frequency_eV": 9.36, "resistivity_times_mean_free_path_along_best_axis_1e-16_ohm_m2": 7.93, "resistivity_times_mean_free_path_along_worst_axis_1e-16_ohm_m2": 9.65}, "ground_state": {"method": "r²SCAN", "program": "dft", "energy_above_hull_meV_per_atom": 184, "magnetic_order": "none"}, "notes_on_the_results": {"notes": ["The plasma frequency is 9.36 eV in the ab plane and 8.30 along c, with a root mean square of 9.02. On their own k-mesh, these sums have 0.48 states per eV and atom at the Fermi level.", "The resistivity times λ is 7.93 × 10⁻¹⁶ Ω m² in the ab plane and 9.65 along c, with a harmonic mean of 8.43."]}, "run_times": {"this_property": ["r²SCAN single point with band energies (9 atoms, 245 k-points, bands at 50 k-points): 18 s on 4 vCPUs (AMD EPYC).", "r²SCAN single point with band energies, 6 runs (9 atoms, 245 k-points): from 8 s (bands at 131 k-points) to 50 s (bands at 1,720 k-points) on 16 vCPUs (AMD EPYC), summing to 2.2 min.", "BoltzTraP2, band interpolation and Boltzmann transport, 4 runs (9 atoms, 11 bands): from 44 s (131 irreducible k-points) to 71 s (1,720 irreducible k-points) on 4 vCPUs (AMD EPYC), summing to 3.7 min.", "Together these used 51 vCPU-minutes."]}}